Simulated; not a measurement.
{"material": "NbAu₂ on AlGaSb₂(110)", "family": "metallic compounds on III–V and II–VI semiconductors", "design": {"semiconductor": "AlGaSb2", "face": "(110)", "contact": "NbAu2"}, "name": "NbAu₂ on AlGaSb₂(110)", "semiconductor": "AlGaSb2", "semiconductor_face": "(110)", "contact": "NbAu2", "contact_structure": "relaxed from COD 1510446", "contact_space_group": "P6/mmm", "spin": "none, so any magnetic order is left out", "terminating_element": null, "segregated_element": null, "method": "Periodic cells of alternating semiconductor and contact, each with two interfaces and its own orientation of the contact, which takes the strain. The learned potential PET-MAD chose each cell's endings and arrangement. Our DFT code then relaxed all but the semiconductor's middle in r²SCAN (PAW, 480 eV). A barrier joins r²SCAN's Fermi level to the bulk's HSE06 band edges through the electrostatic potential in that middle, with spin–orbit coupling in the valence edge. It and the interface energy are means of the cell's two interfaces. The interface energy is against the bulk semiconductor and the strained contact, whose strain energy is the learned potential's, at the chemical potentials given, which are in the middle of any range that is left free, and against the pure element for any added atoms. That with no reservoir has each cell at the potentials that favour it least, of those that the two crystals allow with the difference between the two mixed elements held as given. A relaxation has settled once its forces are under 0.12 eV/Å and the next step promises under 0.03 eV, or once they are under 0.35 eV/Å and two steps have gained under 0.03 eV.", "check_against_measurements": {"summary": "This method failed its comparison with measurements on such contacts. Against 47 published barriers of cleanly laid contacts on III–V crystals, nearly all pure metals and two on an antimony-covered face, it was 0.30 eV off (root mean square), and 0.19 eV too low on average. The difference between two contacts on one crystal was 0.22 eV off, which is worse than the 0.17 eV of predicting none, though the difference between two semiconductors under one metal did beat that. These compounds, the ordered alloys and interface energies are unchecked. So these values are this method's, and aren't known to be a real contact's.", "properties": {}}, "notes": ["every interface is clean and at 0 K; the search lets the outer 3 to 4 Å of each crystal mix, which for a reactive metal can take up most or all of the contact, as that may be only 11 Å thick", "the search is short and can miss the lowest arrangement, and the barriers have no image lowering or band bending", "the k-mesh is shifted to leave out the zone's centre, so states at a band's very edge aren't sampled; a negative barrier means that the Fermi level lies in the band, and its size is rough", "VASP supplied the band edges' small steps from the k-mesh to the true extrema, and the spin–orbit shift", "the two mixed elements' chemical potentials differ as the energies of formation of AlSb and GaSb do, or as nearly as the contact allows", "AlGaSb₂ is an ordered crystal, which stands for the alloy with equal parts", "a parent compound's calculated gap is 0.2 to 0.4 eV too narrow, so this crystal's is probably narrower than the real alloy's"], "caution": "Some of these results are doubtful; see the notes after them.", "electron_barrier_eV": 0.53, "hole_barrier_eV": 0.32, "hse06_band_gap_eV": 0.85, "interface_energy_J_per_m2": 0.75, "interface_energy_with_no_reservoir_J_per_m2": 0.82, "values_are": "means over the cells", "cells_without_a_result": 0, "barrier_standard_error_eV": 0.1, "barrier_standard_error_is": "from the 0.14 eV by which such a contact's cells usually scatter", "chemical_potentials_against_the_elements_eV": {"Al": -0.3, "Ga": -0.23, "Sb": -0.23, "Nb": -0.25, "Au": -0.13}, "cells": [{"contact_face": "(10-10)", "contact_strains_percent": [4.8, 0.1], "area_angstrom2": 107.2, "formula": "Al30Au52Ga24Nb24Sb51", "electron_barrier_eV": 0.58, "hole_barrier_eV": 0.26, "interface_energy_J_per_m2": 0.81, "k_mesh": [4, 2, 1], "largest_force_eV_per_angstrom": 0.105, "relaxation_settled": true, "thickest_mixed_layer_angstrom": 1.3, "contact_atoms": 76, "contact_atoms_over_3.6_angstrom_from_the_semiconductors": 40, "structure_from_the_learned_potential": {"lattice_angstrom": [[4.358, 6.152, 0.0], [-13.075, 6.152, 0.0], [-0.939, 4.859, 40.61]], "species": ["Au", "Au", "Au", "Au", "Au", "Au", "Au", "Au", "Nb", "Nb", "Nb", "Nb", "Nb", "Nb", "Nb", "Nb", "Al", "Au", "Au", "Al", "Au", "Al", "Sb", "Au", "Au", "Sb", "Au", "Al", "Au", "Sb", "Sb", "Ga", "Sb", "Sb", "Ga", "Ga", "Sb", "Ga", "Al", "Sb", "Sb", "Al", "Al", "Sb", "Sb", "Al", "Sb", "Sb", "Sb", "Ga", "Ga", "Ga", "Ga", "Sb", "Sb", "Al", "Sb", "Al", "Sb", "Al", "Sb", "Al", "Ga", "Sb", "Ga", "Sb", "Ga", "Sb", "Ga", "Sb", "Sb", "Al", "Sb", "Al", "Sb", "Al", "Sb", "Al", "Ga", "Sb", "Ga", "Sb", "Ga", "Sb", "Ga", "Sb", "Sb", "Al", "Sb", "Al", "Sb", "Al", "Sb", "Al", "Ga", "Sb", "Ga", "Sb", "Ga", "Sb", "Ga", "Sb", "Sb", "Sb", "Sb", "Al", "Al", "Sb", "Al", "Al", "Ga", "Ga", "Ga", "Ga", "Sb", "Sb", "Sb", "Sb", "Sb", "Sb", "Sb", "Sb", "Al", "Al", "Al", "Al", "Al", "Au", "Au", "Au", "Al", "Au", "Au", "Au", "Au", "Au", "Au", "Au", "Au", "Au", "Au", "Nb", "Nb", "Nb", "Nb", "Nb", "Nb", "Nb", "Nb", "Au", "Au", "Au", "Au", "Au", "Au", "Au", "Au", "Au", "Au", "Au", "Au", "Au", "Au", "Au", "Au", "Nb", "Nb", "Nb", "Nb", "Nb", "Nb", "Nb", "Nb", "Au", "Au", "Au", "Au", "Au", "Au", "Au", "Au"], "cartesian_positions_angstrom": [[-9.824, 6.618, -17.968], [2.114, 5.068, -17.885], [-4.333, 8.133, -17.838], [-8.179, 11.988, -17.783], [-7.102, 7.397, -17.761], [-0.639, 4.247, -17.647], [-3.309, 3.496, -17.436], [-6.004, 2.777, -17.454], [-1.348, 1.519, -16.694], [0.285, 6.828, -16.616], [1.344, 2.394, -16.644], [-5.294, 5.592, -16.506], [-7.973, 4.849, -16.543], [-9.014, 9.348, -16.566], [-2.488, 6.174, -16.472], [-6.283, 10.069, -16.505], [-12.458, 6.11, -15.25], [-9.78, 6.819, -15.275], [2.334, 5.197, -15.149], [-7.146, 7.572, -15.107], [-4.422, 8.008, -15.112], [-1.423, 8.195, -14.883], [-0.446, 5.12, -14.388], [-3.124, 2.104, -14.481], [-6.499, 4.361, -14.242], [-3.738, 4.872, -14.163], [-0.186, 2.308, -14.272], [-10.487, 9.002, -14.083], [-8.009, 10.133, -13.958], [-9.347, 4.441, -13.918], [-6.693, 7.655, -12.22], [-8.634, 11.94, -12.158], [-2.146, 8.043, -12.112], [-1.972, 1.49, -12.024], [-4.287, 6.37, -11.955], [-0.012, 6.376, -11.966], [-10.995, 7.666, -11.839], [-8.818, 6.121, -11.756], [-6.609, 9.11, -9.894], [-0.005, 4.71, -9.846], [-4.276, 4.709, -9.837], [-2.123, 3.097, -9.863], [-6.469, 3.202, -9.799], [-8.715, 10.718, -9.774], [-8.78, 4.503, -9.695], [2.136, 3.128, -9.739], [-2.15, 7.734, -7.657], [-6.544, 7.661, -7.65], [-2.168, 1.567, -7.656], [0.008, 6.178, -7.624], [-4.325, 6.175, -7.618], [-8.725, 12.302, -7.629], [-8.744, 6.153, -7.605], [-10.918, 7.693, -7.608], [-8.716, 4.62, -5.448], [-6.537, 9.228, -5.448], [-4.358, 4.62, -5.448], [-6.537, 3.076, -5.448], [-8.716, 10.772, -5.448], [2.179, 3.076, -5.448], [0.0, 4.62, -5.448], [-2.179, 3.076, -5.448], [-8.716, 6.152, -3.269], [-6.537, 7.684, -3.269], [-4.358, 6.152, -3.269], [-2.179, 7.684, -3.269], [4.358, 6.152, -3.269], [-10.896, 7.684, -3.269], [0.0, 6.152, -3.269], [-2.179, 1.532, -3.269], [-8.716, 4.62, -1.09], [-6.537, 9.228, -1.09], [-4.358, 4.62, -1.09], [-6.537, 3.076, -1.09], [-8.716, 10.772, -1.09], [2.179, 3.076, -1.09], [0.0, 4.62, -1.09], [-2.179, 3.076, -1.09], [-8.716, 6.152, 1.09], [-6.537, 7.684, 1.09], [-4.358, 6.152, 1.09], [-2.179, 7.684, 1.09], [4.358, 6.152, 1.09], [-10.896, 7.684, 1.09], [0.0, 6.152, 1.09], [-2.179, 1.532, 1.09], [-8.716, 4.62, 3.269], [-6.537, 9.228, 3.269], [-4.358, 4.62, 3.269], [-6.537, 3.076, 3.269], [-8.716, 10.772, 3.269], [2.179, 3.076, 3.269], [0.0, 4.62, 3.269], [-2.179, 3.076, 3.269], [-8.716, 6.152, 5.448], [-6.537, 7.684, 5.448], [-4.358, 6.152, 5.448], [-2.179, 7.684, 5.448], [4.358, 6.152, 5.448], [-10.896, 7.684, 5.448], [0.0, 6.152, 5.448], [-2.179, 1.532, 5.448], [-4.367, 4.546, 7.508], [0.019, 4.576, 7.58], [-8.753, 4.595, 7.606], [-2.172, 3.068, 7.607], [-2.216, 9.22, 7.631], [-8.7, 10.792, 7.686], [-10.854, 9.211, 7.659], [-6.559, 9.186, 7.711], [-4.366, 6.132, 9.576], [-0.04, 6.218, 9.636], [-0.001, 0.11, 9.835], [-8.742, 6.098, 9.796], [-2.225, 7.712, 9.832], [-2.219, 1.578, 9.812], [-10.859, 7.746, 9.914], [-6.533, 7.608, 9.946], [-4.505, 4.545, 11.705], [-0.13, 4.755, 11.889], [-8.917, 4.359, 11.852], [-8.948, 11.157, 12.197], [2.129, 3.188, 12.13], [-2.449, 8.832, 12.357], [-2.248, 3.089, 12.054], [-5.674, 7.67, 12.574], [-6.903, 10.066, 13.57], [0.113, 2.184, 13.624], [-3.562, 6.436, 13.489], [-6.459, 5.3, 13.67], [-0.892, 6.799, 13.705], [1.732, 7.433, 13.76], [-10.042, 8.22, 14.228], [-9.341, 5.558, 14.255], [-7.137, 7.82, 14.692], [-4.329, 8.642, 14.936], [2.405, 4.915, 14.734], [-1.508, 9.023, 14.822], [-3.169, 3.894, 14.758], [-0.451, 4.606, 14.92], [-7.94, 12.088, 14.827], [-1.259, 1.849, 16.226], [-2.379, 6.469, 16.224], [0.358, 7.21, 16.254], [-5.054, 5.722, 16.225], [1.316, 2.615, 16.299], [-8.771, 9.617, 16.34], [-7.631, 4.915, 16.342], [-6.158, 10.265, 16.41], [-0.45, 4.533, 17.584], [-3.16, 3.766, 17.476], [2.294, 5.281, 17.454], [-6.958, 7.607, 17.463], [-1.503, 9.19, 17.541], [-9.67, 6.856, 17.181], [-4.231, 8.432, 17.647], [-8.031, 12.228, 17.531], [-0.992, 6.869, 18.815], [-3.675, 6.058, 18.821], [1.72, 7.592, 18.764], [-7.5, 9.898, 18.91], [-6.389, 5.354, 18.887], [-10.234, 9.069, 18.758], [-4.78, 10.834, 18.871], [0.083, 2.203, 18.858], [-2.883, 8.781, 20.218], [-5.616, 8.004, 20.22], [-4.523, 3.399, 20.17], [3.665, 5.692, 20.109], [-8.33, 7.243, 20.16], [0.948, 4.918, 20.108], [-11.042, 6.472, 20.165], [-1.796, 4.165, 20.149], [-0.963, 6.861, 21.468], [-3.752, 6.173, 21.489], [1.783, 7.654, 21.417], [-7.492, 9.862, 21.582], [-6.479, 5.343, 21.568], [-10.207, 9.131, 21.45], [-4.78, 10.57, 21.565], [0.152, 2.248, 21.518]]}, "structure_relaxed_in_r2scan": {"lattice_angstrom": [[4.358, 6.152, 0.0], [-13.075, 6.152, 0.0], [-0.902, 4.799, 40.611]], "species": ["Au", "Au", "Au", "Au", "Au", "Au", "Au", "Au", "Nb", "Nb", "Nb", "Nb", "Nb", "Nb", "Nb", "Nb", "Al", "Au", "Au", "Al", "Au", "Al", "Sb", "Au", "Au", "Sb", "Au", "Al", "Au", "Sb", "Sb", "Ga", "Sb", "Sb", "Ga", "Ga", "Sb", "Ga", "Al", "Sb", "Sb", "Al", "Al", "Sb", "Sb", "Al", "Sb", "Sb", "Sb", "Ga", "Ga", "Ga", "Ga", "Sb", "Sb", "Al", "Sb", "Al", "Sb", "Al", "Sb", "Al", "Ga", "Sb", "Ga", "Sb", "Ga", "Sb", "Ga", "Sb", "Sb", "Al", "Sb", "Al", "Sb", "Al", "Sb", "Al", "Ga", "Sb", "Ga", "Sb", "Ga", "Sb", "Ga", "Sb", "Sb", "Al", "Sb", "Al", "Sb", "Al", "Sb", "Al", "Ga", "Sb", "Ga", "Sb", "Ga", "Sb", "Ga", "Sb", "Sb", "Sb", "Sb", "Al", "Al", "Sb", "Al", "Al", "Ga", "Ga", "Ga", "Ga", "Sb", "Sb", "Sb", "Sb", "Sb", "Sb", "Sb", "Sb", "Al", "Al", "Al", "Al", "Al", "Au", "Au", "Au", "Al", "Au", "Au", "Au", "Au", "Au", "Au", "Au", "Au", "Au", "Au", "Nb", "Nb", "Nb", "Nb", "Nb", "Nb", "Nb", "Nb", "Au", "Au", "Au", "Au", "Au", "Au", "Au", "Au", "Au", "Au", "Au", "Au", "Au", "Au", "Au", "Au", "Nb", "Nb", "Nb", "Nb", "Nb", "Nb", "Nb", "Nb", "Au", "Au", "Au", "Au", "Au", "Au", "Au", "Au"], "cartesian_positions_angstrom": [[-9.845, 6.645, -17.981], [2.076, 5.087, -17.918], [-4.324, 8.186, -17.887], [-8.219, 12.024, -17.777], [-7.099, 7.464, -17.772], [-0.657, 4.309, -17.718], [-3.321, 3.544, -17.549], [-6.009, 2.827, -17.514], [-1.44, 1.569, -16.636], [0.272, 6.884, -16.602], [1.291, 2.429, -16.614], [-5.24, 5.623, -16.503], [-7.975, 4.863, -16.538], [-9.052, 9.361, -16.579], [-2.47, 6.201, -16.487], [-6.28, 10.162, -16.524], [-12.539, 5.98, -15.206], [-9.827, 6.803, -15.314], [2.301, 5.131, -15.213], [-7.167, 7.596, -15.138], [-4.43, 8.085, -15.191], [-1.471, 8.33, -14.92], [-0.412, 5.04, -14.452], [-3.214, 2.117, -14.359], [-6.51, 4.448, -14.194], [-3.76, 4.88, -14.171], [-0.219, 2.208, -14.224], [-10.367, 8.992, -14.077], [-7.888, 9.983, -13.898], [-9.33, 4.47, -13.937], [-6.706, 7.692, -12.196], [-8.566, 11.845, -12.15], [-2.1, 7.985, -12.125], [-1.932, 1.379, -11.998], [-4.285, 6.374, -11.996], [0.013, 6.268, -12.018], [-11.003, 7.68, -11.842], [-8.821, 6.144, -11.749], [-6.598, 9.102, -9.843], [-0.007, 4.681, -9.836], [-4.273, 4.713, -9.857], [-2.13, 3.06, -9.887], [-6.454, 3.18, -9.818], [-8.695, 10.719, -9.722], [-8.768, 4.509, -9.708], [2.153, 3.123, -9.716], [-2.149, 7.724, -7.657], [-6.526, 7.628, -7.627], [-2.176, 1.562, -7.654], [0.006, 6.168, -7.628], [-4.307, 6.148, -7.626], [-8.729, 12.316, -7.606], [-8.734, 6.138, -7.605], [-10.906, 7.675, -7.596], [-8.716, 4.62, -5.448], [-6.537, 9.228, -5.448], [-4.358, 4.62, -5.448], [-6.537, 3.076, -5.448], [-8.716, 10.772, -5.448], [2.179, 3.076, -5.448], [0.0, 4.62, -5.448], [-2.179, 3.076, -5.448], [-8.716, 6.152, -3.269], [-6.537, 7.684, -3.269], [-4.358, 6.152, -3.269], [-2.179, 7.684, -3.269], [4.358, 6.152, -3.269], [-10.896, 7.684, -3.269], [0.0, 6.152, -3.269], [-2.179, 1.532, -3.269], [-8.716, 4.62, -1.09], [-6.537, 9.228, -1.09], [-4.358, 4.62, -1.09], [-6.537, 3.076, -1.09], [-8.716, 10.772, -1.09], [2.179, 3.076, -1.09], [0.0, 4.62, -1.09], [-2.179, 3.076, -1.09], [-8.716, 6.152, 1.09], [-6.537, 7.684, 1.09], [-4.358, 6.152, 1.09], [-2.179, 7.684, 1.09], [4.358, 6.152, 1.09], [-10.896, 7.684, 1.09], [0.0, 6.152, 1.09], [-2.179, 1.532, 1.09], [-8.716, 4.62, 3.269], [-6.537, 9.228, 3.269], [-4.358, 4.62, 3.269], [-6.537, 3.076, 3.269], [-8.716, 10.772, 3.269], [2.179, 3.076, 3.269], [0.0, 4.62, 3.269], [-2.179, 3.076, 3.269], [-8.716, 6.152, 5.448], [-6.537, 7.684, 5.448], [-4.358, 6.152, 5.448], [-2.179, 7.684, 5.448], [4.358, 6.152, 5.448], [-10.896, 7.684, 5.448], [0.0, 6.152, 5.448], [-2.179, 1.532, 5.448], [-4.358, 4.578, 7.52], [0.003, 4.6, 7.582], [-8.738, 4.634, 7.616], [-2.182, 3.066, 7.634], [-2.203, 9.243, 7.633], [-8.714, 10.816, 7.692], [-10.871, 9.23, 7.653], [-6.551, 9.227, 7.701], [-4.384, 6.206, 9.553], [-0.031, 6.26, 9.619], [-0.004, 0.101, 9.869], [-8.72, 6.161, 9.791], [-2.226, 7.75, 9.854], [-2.214, 1.601, 9.881], [-10.872, 7.75, 9.895], [-6.535, 7.689, 9.964], [-4.583, 4.597, 11.636], [-0.19, 4.74, 11.837], [-8.942, 4.409, 11.799], [-8.938, 11.029, 12.175], [2.054, 3.168, 12.122], [-2.607, 8.756, 12.423], [-2.356, 3.172, 12.132], [-5.653, 7.54, 12.606], [-6.829, 10.032, 13.531], [0.081, 2.158, 13.603], [-3.509, 6.352, 13.533], [-6.494, 5.25, 13.641], [-0.823, 6.754, 13.678], [1.716, 7.439, 13.774], [-10.034, 8.204, 14.17], [-9.34, 5.571, 14.254], [-7.193, 7.776, 14.688], [-4.411, 8.631, 14.813], [2.459, 4.938, 14.693], [-1.513, 8.992, 14.783], [-3.123, 3.878, 14.749], [-0.369, 4.57, 14.899], [-7.93, 12.066, 14.78], [-1.155, 1.849, 16.234], [-2.306, 6.428, 16.233], [0.312, 7.152, 16.258], [-5.088, 5.647, 16.208], [1.36, 2.602, 16.273], [-8.757, 9.603, 16.306], [-7.609, 4.882, 16.317], [-6.18, 10.239, 16.372], [-0.438, 4.508, 17.571], [-3.158, 3.75, 17.465], [2.306, 5.27, 17.442], [-6.947, 7.579, 17.453], [-1.489, 9.13, 17.511], [-9.652, 6.823, 17.229], [-4.217, 8.382, 17.533], [-8.012, 12.206, 17.496], [-0.966, 6.837, 18.842], [-3.678, 6.05, 18.802], [1.756, 7.585, 18.751], [-7.496, 9.876, 18.897], [-6.385, 5.3, 18.852], [-10.209, 9.07, 18.753], [-4.772, 10.747, 18.838], [0.123, 2.176, 18.836], [-2.89, 8.744, 20.186], [-5.584, 7.982, 20.172], [-4.482, 3.378, 20.151], [3.669, 5.665, 20.101], [-8.327, 7.201, 20.12], [0.968, 4.901, 20.106], [-11.013, 6.446, 20.144], [-1.795, 4.122, 20.137], [-0.965, 6.829, 21.49], [-3.722, 6.126, 21.47], [1.777, 7.608, 21.408], [-7.464, 9.868, 21.571], [-6.453, 5.338, 21.532], [-10.18, 9.113, 21.437], [-4.759, 10.582, 21.527], [0.156, 2.234, 21.494]]}}, {"contact_face": "(11-20)", "contact_strains_percent": [2.3, -5.3], "area_angstrom2": 107.2, "formula": "Al30Au60Ga24Nb29Sb52", "electron_barrier_eV": 0.47, "hole_barrier_eV": 0.37, "interface_energy_J_per_m2": 0.69, "k_mesh": [4, 2, 1], "largest_force_eV_per_angstrom": 0.098, "relaxation_settled": true, "thickest_mixed_layer_angstrom": 2.5, "contact_atoms": 89, "contact_atoms_over_3.6_angstrom_from_the_semiconductors": 40, "structure_from_the_learned_potential": {"lattice_angstrom": [[-8.716, 0.0, 0.0], [-4.358, -12.304, 0.0], [5.141, 2.908, 42.654]], "species": ["Nb", "Nb", "Nb", "Nb", "Au", "Au", "Nb", "Au", "Au", "Au", "Au", "Au", "Au", "Au", "Au", "Au", "Au", "Al", "Au", "Nb", "Au", "Nb", "Au", "Nb", "Al", "Nb", "Nb", "Au", "Au", "Al", "Au", "Al", "Au", "Au", "Au", "Al", "Sb", "Sb", "Sb", "Sb", "Ga", "Sb", "Sb", "Sb", "Ga", "Ga", "Sb", "Ga", "Sb", "Al", "Al", "Al", "Sb", "Sb", "Sb", "Al", "Ga", "Sb", "Sb", "Sb", "Ga", "Ga", "Sb", "Ga", "Sb", "Al", "Sb", "Al", "Sb", "Al", "Sb", "Al", "Ga", "Sb", "Ga", "Sb", "Ga", "Sb", "Ga", "Sb", "Sb", "Al", "Sb", "Al", "Sb", "Al", "Sb", "Al", "Ga", "Sb", "Ga", "Sb", "Ga", "Sb", "Ga", "Sb", "Sb", "Al", "Sb", "Al", "Sb", "Al", "Sb", "Al", "Ga", "Sb", "Ga", "Sb", "Ga", "Sb", "Ga", "Sb", "Sb", "Al", "Sb", "Al", "Sb", "Sb", "Al", "Al", "Ga", "Ga", "Sb", "Sb", "Ga", "Ga", "Sb", "Sb", "Sb", "Sb", "Sb", "Al", "Au", "Au", "Au", "Sb", "Au", "Au", "Au", "Al", "Nb", "Au", "Au", "Al", "Nb", "Au", "Au", "Al", "Al", "Nb", "Au", "Nb", "Au", "Au", "Au", "Au", "Au", "Au", "Nb", "Au", "Nb", "Nb", "Au", "Nb", "Nb", "Nb", "Nb", "Nb", "Nb", "Nb", "Au", "Au", "Au", "Au", "Au", "Au", "Au", "Au", "Au", "Au", "Nb", "Nb", "Nb", "Nb", "Nb", "Au", "Au", "Au", "Au", "Au", "Au", "Au", "Au", "Au", "Au"], "cartesian_positions_angstrom": [[-2.519, -6.741, -19.122], [-3.246, -4.199, -19.105], [-9.312, -11.641, -19.113], [-10.42, -9.266, -19.133], [-0.99, -2.213, -19.019], [-12.513, -11.182, -19.106], [-4.116, -1.766, -19.041], [-6.356, -3.972, -19.075], [-6.744, -6.673, -19.003], [-4.728, -8.574, -18.991], [-8.975, -4.912, -18.988], [-6.448, -11.973, -18.919], [-7.425, -9.359, -18.891], [-7.006, -1.335, -18.69], [-9.169, -7.464, -17.302], [-4.379, -5.9, -17.172], [-10.911, -11.116, -16.836], [-10.439, -5.249, -16.849], [-2.478, -2.755, -16.719], [-0.334, -0.509, -16.729], [-3.132, -8.362, -16.699], [-8.23, -3.056, -16.719], [-5.235, -3.256, -16.719], [-5.381, -10.344, -16.725], [-8.636, -9.956, -16.688], [-7.323, -5.448, -16.471], [-6.346, -7.924, -16.454], [-3.383, -0.056, -16.454], [-6.587, -1.233, -15.206], [-12.185, -11.265, -14.64], [-9.616, -4.415, -14.615], [-3.48, -4.127, -14.534], [-7.237, -9.967, -14.559], [-5.201, -5.979, -14.486], [-10.23, -9.448, -14.442], [-6.651, -3.693, -14.389], [-8.459, -7.289, -14.368], [-4.622, -8.729, -14.271], [-9.21, -1.563, -14.142], [-4.131, -1.496, -14.113], [-4.35, -5.974, -12.044], [-10.807, -10.8, -12.082], [-2.037, -4.639, -12.002], [-6.68, -10.774, -12.013], [-4.441, -12.204, -11.941], [-8.566, -6.156, -11.867], [-6.541, -4.451, -11.816], [-4.359, -0.121, -11.818], [-4.376, -7.658, -9.933], [-10.943, -9.218, -9.888], [-6.526, -9.236, -9.849], [-2.108, -3.056, -9.827], [-8.719, -7.753, -9.781], [-8.711, -1.449, -9.777], [-4.327, -1.599, -9.672], [-6.566, -2.985, -9.634], [-4.346, -6.183, -7.674], [-10.892, -10.733, -7.669], [-2.172, -4.617, -7.657], [-6.521, -10.729, -7.637], [-8.737, -6.172, -7.623], [-8.697, -12.261, -7.588], [-6.547, -4.659, -7.593], [-4.357, -12.257, -7.584], [-8.716, -7.684, -5.448], [-10.896, -9.228, -5.448], [-4.358, -7.684, -5.448], [-6.537, -9.228, -5.448], [-4.358, -1.532, -5.448], [-6.537, -3.076, -5.448], [-8.716, -1.532, -5.448], [-2.179, -3.076, -5.448], [-8.716, -6.152, -3.269], [-10.896, -10.772, -3.269], [-4.358, -6.152, -3.269], [-6.537, -10.772, -3.269], [-4.358, 0.0, -3.269], [-6.537, -4.62, -3.269], [0.0, 0.0, -3.269], [-2.179, -4.62, -3.269], [-8.716, -7.684, -1.09], [-10.896, -9.228, -1.09], [-4.358, -7.684, -1.09], [-6.537, -9.228, -1.09], [-4.358, -1.532, -1.09], [-6.537, -3.076, -1.09], [-8.716, -1.532, -1.09], [-2.179, -3.076, -1.09], [-8.716, -6.152, 1.09], [-10.896, -10.772, 1.09], [-4.358, -6.152, 1.09], [-6.537, -10.772, 1.09], [-4.358, 0.0, 1.09], [-6.537, -4.62, 1.09], [0.0, 0.0, 1.09], [-2.179, -4.62, 1.09], [-8.716, -7.684, 3.269], [-10.896, -9.228, 3.269], [-4.358, -7.684, 3.269], [-6.537, -9.228, 3.269], [-4.358, -1.532, 3.269], [-6.537, -3.076, 3.269], [-8.716, -1.532, 3.269], [-2.179, -3.076, 3.269], [-8.716, -6.152, 5.448], [-10.896, -10.772, 5.448], [-4.358, -6.152, 5.448], [-6.537, -10.772, 5.448], [-4.358, 0.0, 5.448], [-6.537, -4.62, 5.448], [0.0, 0.0, 5.448], [-2.179, -4.62, 5.448], [-8.715, -1.62, 7.545], [-10.896, -9.161, 7.563], [-4.35, -1.584, 7.611], [-6.563, -9.223, 7.642], [-4.378, -7.681, 7.638], [-8.724, -7.649, 7.652], [-6.529, -3.14, 7.672], [-2.182, -3.138, 7.669], [-13.045, -12.202, 9.515], [-8.741, -12.135, 9.588], [-10.914, -10.665, 9.717], [-6.502, -10.727, 9.85], [-4.323, -6.111, 9.793], [-8.706, -6.174, 9.903], [-6.53, -4.648, 9.92], [-2.191, -4.553, 9.966], [-8.781, -1.533, 11.66], [-4.862, -1.092, 11.936], [-8.485, -7.942, 12.02], [-2.465, -2.769, 12.076], [-6.214, -9.48, 12.225], [-6.717, -3.247, 12.18], [-10.713, -9.669, 12.198], [-4.272, -7.284, 12.298], [-12.752, -11.384, 12.967], [-6.091, -5.72, 13.48], [-8.908, -11.41, 14.119], [-8.428, -3.541, 14.146], [-6.83, -1.09, 14.112], [-2.209, -4.13, 14.156], [-8.744, -6.075, 14.153], [-6.352, -10.914, 14.33], [-4.105, -9.102, 14.29], [-3.731, -1.829, 14.311], [-1.087, -1.1, 14.32], [-5.598, -3.588, 14.6], [-9.843, -8.984, 14.399], [-6.862, -8.176, 14.789], [-2.576, -6.807, 14.733], [-6.807, -5.676, 16.37], [-10.369, -11.94, 16.466], [-7.675, -3.014, 16.496], [-5.329, -10.163, 16.598], [-4.009, -4.702, 16.465], [-4.597, -7.374, 16.456], [-5.078, -2.147, 16.673], [-8.298, -9.993, 16.535], [-11.292, -9.366, 16.698], [-2.91, -0.141, 16.639], [-2.015, -2.535, 16.678], [-8.585, -0.425, 16.631], [-9.798, -4.963, 16.692], [-9.192, -7.467, 16.643], [-6.857, -1.273, 18.884], [-12.085, -11.145, 18.904], [-6.029, -3.787, 18.878], [-5.044, -6.129, 19.07], [-4.208, -8.697, 19.044], [-1.218, -0.797, 18.953], [-6.555, -10.553, 19.055], [-8.964, -3.348, 18.949], [-8.185, -5.972, 18.966], [-6.807, -8.07, 17.927], [-3.802, -1.694, 18.996], [-9.099, -11.546, 18.907], [-2.937, -4.178, 18.986], [-10.919, -6.691, 18.781], [-9.624, -8.981, 19.021], [-2.95, -0.081, 21.323], [-8.241, -9.955, 21.39], [-2.05, -2.513, 21.155], [-9.926, -5.031, 21.146], [-9.117, -7.466, 21.43], [-10.333, -11.984, 21.287], [-11.202, -9.508, 21.259], [-5.226, -2.196, 21.261], [-4.079, -4.538, 21.579], [-3.43, -7.056, 21.301], [-8.578, -0.487, 21.283], [-5.154, -10.336, 21.398], [-7.91, -3.011, 21.487], [-6.834, -5.402, 21.282], [-6.198, -7.941, 21.009]]}, "structure_relaxed_in_r2scan": {"lattice_angstrom": [[-8.716, 0.0, 0.0], [-4.358, -12.304, 0.0], [5.281, 2.993, 42.61]], "species": ["Nb", "Nb", "Nb", "Nb", "Au", "Au", "Nb", "Au", "Au", "Au", "Au", "Au", "Au", "Au", "Au", "Au", "Au", "Al", "Au", "Nb", "Au", "Nb", "Au", "Nb", "Al", "Nb", "Nb", "Au", "Au", "Al", "Au", "Al", "Au", "Au", "Au", "Al", "Sb", "Sb", "Sb", "Sb", "Ga", "Sb", "Sb", "Sb", "Ga", "Ga", "Sb", "Ga", "Sb", "Al", "Al", "Al", "Sb", "Sb", "Sb", "Al", "Ga", "Sb", "Sb", "Sb", "Ga", "Ga", "Sb", "Ga", "Sb", "Al", "Sb", "Al", "Sb", "Al", "Sb", "Al", "Ga", "Sb", "Ga", "Sb", "Ga", "Sb", "Ga", "Sb", "Sb", "Al", "Sb", "Al", "Sb", "Al", "Sb", "Al", "Ga", "Sb", "Ga", "Sb", "Ga", "Sb", "Ga", "Sb", "Sb", "Al", "Sb", "Al", "Sb", "Al", "Sb", "Al", "Ga", "Sb", "Ga", "Sb", "Ga", "Sb", "Ga", "Sb", "Sb", "Al", "Sb", "Al", "Sb", "Sb", "Al", "Al", "Ga", "Ga", "Sb", "Sb", "Ga", "Ga", "Sb", "Sb", "Sb", "Sb", "Sb", "Al", "Au", "Au", "Au", "Sb", "Au", "Au", "Au", "Al", "Nb", "Au", "Au", "Al", "Nb", "Au", "Au", "Al", "Al", "Nb", "Au", "Nb", "Au", "Au", "Au", "Au", "Au", "Au", "Nb", "Au", "Nb", "Nb", "Au", "Nb", "Nb", "Nb", "Nb", "Nb", "Nb", "Nb", "Au", "Au", "Au", "Au", "Au", "Au", "Au", "Au", "Au", "Au", "Nb", "Nb", "Nb", "Nb", "Nb", "Au", "Au", "Au", "Au", "Au", "Au", "Au", "Au", "Au", "Au"], "cartesian_positions_angstrom": [[-2.627, -6.772, -19.102], [-3.41, -4.249, -19.106], [-9.376, -11.656, -19.104], [-10.441, -9.253, -19.116], [-1.084, -2.256, -19.037], [-12.542, -11.273, -19.081], [-4.181, -1.769, -19.002], [-6.528, -3.909, -19.062], [-5.955, -6.472, -18.995], [-4.71, -8.787, -18.998], [-9.035, -5.004, -18.984], [-6.484, -11.948, -18.938], [-7.448, -9.271, -18.88], [-7.101, -1.353, -18.746], [-9.167, -7.477, -17.311], [-4.196, -5.807, -16.904], [-10.925, -11.168, -16.824], [-10.393, -5.286, -16.804], [-2.522, -2.774, -16.757], [-0.349, -0.541, -16.739], [-3.15, -8.406, -16.699], [-8.274, -3.063, -16.732], [-5.279, -3.227, -16.746], [-5.381, -10.378, -16.689], [-8.685, -9.94, -16.667], [-7.299, -5.483, -16.556], [-6.286, -7.902, -16.5], [-3.385, -0.038, -16.48], [-6.645, -1.266, -15.2], [-12.216, -11.307, -14.61], [-9.632, -4.319, -14.607], [-3.529, -4.138, -14.623], [-7.256, -9.976, -14.587], [-5.242, -6.004, -14.394], [-10.286, -9.412, -14.417], [-6.719, -3.722, -14.41], [-8.451, -7.302, -14.433], [-4.575, -8.716, -14.294], [-9.346, -1.483, -14.106], [-4.143, -1.479, -14.145], [-4.335, -5.986, -12.019], [-10.742, -10.783, -12.058], [-2.022, -4.668, -12.029], [-6.648, -10.748, -12.031], [-4.371, -12.148, -11.96], [-8.565, -6.206, -11.905], [-6.554, -4.476, -11.838], [-4.302, -0.11, -11.829], [-4.362, -7.663, -9.918], [-10.906, -9.212, -9.865], [-6.518, -9.249, -9.843], [-2.091, -3.062, -9.857], [-8.693, -7.738, -9.765], [-8.715, -1.416, -9.801], [-4.318, -1.603, -9.693], [-6.579, -2.971, -9.664], [-4.336, -6.176, -7.676], [-10.884, -10.752, -7.658], [-2.161, -4.618, -7.664], [-6.517, -10.747, -7.63], [-8.72, -6.159, -7.618], [-8.691, -12.277, -7.6], [-6.535, -4.649, -7.608], [-4.352, -12.264, -7.59], [-8.716, -7.684, -5.448], [-10.896, -9.228, -5.448], [-4.358, -7.684, -5.448], [-6.537, -9.228, -5.448], [-4.358, -1.532, -5.448], [-6.537, -3.076, -5.448], [-8.716, -1.532, -5.448], [-2.179, -3.076, -5.448], [-8.716, -6.152, -3.269], [-10.896, -10.772, -3.269], [-4.358, -6.152, -3.269], [-6.537, -10.772, -3.269], [-4.358, 0.0, -3.269], [-6.537, -4.62, -3.269], [0.0, 0.0, -3.269], [-2.179, -4.62, -3.269], [-8.716, -7.684, -1.09], [-10.896, -9.228, -1.09], [-4.358, -7.684, -1.09], [-6.537, -9.228, -1.09], [-4.358, -1.532, -1.09], [-6.537, -3.076, -1.09], [-8.716, -1.532, -1.09], [-2.179, -3.076, -1.09], [-8.716, -6.152, 1.09], [-10.896, -10.772, 1.09], [-4.358, -6.152, 1.09], [-6.537, -10.772, 1.09], [-4.358, 0.0, 1.09], [-6.537, -4.62, 1.09], [0.0, 0.0, 1.09], [-2.179, -4.62, 1.09], [-8.716, -7.684, 3.269], [-10.896, -9.228, 3.269], [-4.358, -7.684, 3.269], [-6.537, -9.228, 3.269], [-4.358, -1.532, 3.269], [-6.537, -3.076, 3.269], [-8.716, -1.532, 3.269], [-2.179, -3.076, 3.269], [-8.716, -6.152, 5.448], [-10.896, -10.772, 5.448], [-4.358, -6.152, 5.448], [-6.537, -10.772, 5.448], [-4.358, 0.0, 5.448], [-6.537, -4.62, 5.448], [0.0, 0.0, 5.448], [-2.179, -4.62, 5.448], [-8.727, -1.625, 7.546], [-10.905, -9.156, 7.572], [-4.376, -1.592, 7.608], [-6.577, -9.183, 7.61], [-4.386, -7.658, 7.654], [-8.741, -7.615, 7.661], [-6.551, -3.156, 7.698], [-2.201, -3.147, 7.677], [-13.068, -12.213, 9.53], [-8.77, -12.142, 9.576], [-10.944, -10.675, 9.719], [-6.526, -10.755, 9.747], [-4.398, -6.127, 9.853], [-8.75, -6.161, 9.938], [-6.577, -4.615, 9.998], [-2.249, -4.579, 9.973], [-8.893, -1.582, 11.63], [-4.895, -1.003, 11.986], [-8.542, -8.019, 11.969], [-2.529, -2.834, 12.093], [-6.237, -9.618, 12.134], [-6.746, -3.126, 12.252], [-10.753, -9.695, 12.22], [-4.383, -7.238, 12.385], [-12.8, -11.432, 12.871], [-6.292, -5.624, 13.352], [-8.88, -11.404, 14.175], [-8.481, -3.595, 14.2], [-6.827, -0.984, 14.155], [-2.375, -4.203, 14.183], [-8.906, -6.099, 14.084], [-6.346, -11.003, 14.285], [-4.142, -9.144, 14.25], [-3.658, -1.781, 14.284], [-0.997, -1.142, 14.368], [-5.531, -3.632, 14.624], [-9.844, -9.004, 14.425], [-6.914, -8.126, 14.518], [-2.669, -6.876, 14.856], [-6.859, -5.848, 16.281], [-10.296, -11.842, 16.501], [-7.615, -3.104, 16.507], [-5.276, -10.226, 16.521], [-4.097, -4.774, 16.532], [-4.822, -7.516, 16.496], [-5.06, -2.109, 16.619], [-8.14, -9.918, 16.539], [-11.305, -9.285, 16.632], [-2.866, -0.114, 16.639], [-2.014, -2.548, 16.64], [-8.474, -0.446, 16.635], [-9.837, -4.962, 16.636], [-9.063, -7.41, 16.655], [-6.809, -1.273, 18.883], [-12.021, -11.103, 18.893], [-5.936, -3.758, 18.892], [-5.02, -6.128, 18.992], [-4.176, -8.639, 19.01], [-1.159, -0.834, 18.934], [-6.393, -10.662, 18.979], [-8.978, -3.305, 18.887], [-8.109, -5.786, 18.899], [-7.063, -8.157, 18.588], [-3.761, -1.701, 18.948], [-8.988, -11.539, 18.9], [-2.903, -4.174, 18.968], [-10.805, -6.645, 18.82], [-9.744, -9.04, 18.934], [-2.904, -0.06, 21.272], [-8.127, -9.896, 21.273], [-2.013, -2.524, 21.213], [-9.86, -4.973, 21.201], [-9.001, -7.416, 21.283], [-10.289, -11.918, 21.258], [-11.141, -9.448, 21.253], [-5.135, -2.113, 21.254], [-4.073, -4.489, 21.516], [-3.308, -6.979, 21.29], [-8.532, -0.455, 21.263], [-5.071, -10.314, 21.341], [-7.761, -2.952, 21.302], [-6.772, -5.381, 21.24], [-5.983, -7.874, 21.148]]}}], "notes_on_the_results": {"notes": ["in 1 of its 2 cells the two crystals have mixed, so the interface isn't abrupt: the barrier there is that of the mixed layer found, and not of the contact's own crystal and face, and the interface energy includes the heat of that reaction, as far as this thin cell and short search let it go", "the search could add or remove atoms at the chemical potentials given, as if from a reservoir, and the interface energy includes what that gained; had the two crystals been their only source, with pure elements left over or the alloy's proportions shifted, the same cells would give 0.82 J/m², or less if those elements reacted in turn"]}, "run_times": ["structure search with the learned potential PET-MAD, 3 runs (151 to 195 atoms): 804 to 1,262 s each on 16 vCPUs (AMD EPYC).", "r²SCAN relaxation in our DFT code, 2 runs (181 to 195 atoms): 196 to 307 s each on 60 vCPUs (AMD EPYC, Intel Xeon).", "r²SCAN single point in our DFT code (181 atoms): 445 s on 60 vCPUs (AMD EPYC).", "r²SCAN single point in our DFT code (195 atoms): 232 s on 60 vCPUs (AMD EPYC)."]}